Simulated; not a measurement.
{"title": "On amorphous GaF₃, one Ga atom takes 1 acac in exchange for the surface's halide", "sort": "ligand exchange", "process": "A model of a step in thermal atomic layer etching. Materials and reagents are varied systematically, so this pair needn't be a known or workable etch.", "surface": "amorphous GaF₃. The reacting atom is one of the top Ga atoms, chosen for its low coordination. It starts with 5 F as neighbours, of which 1 F is terminal.", "notation": "Each energy is that of its equation's right side less the left, so it's negative where energy is released. What isn't in square brackets is a gas. acac is acetylacetonate.", "series": [{"series": "On fluorides and fluorinated surfaces, a metal atom takes 1 acac in exchange for the surface's halide", "what_changes": "the surface", "here": "amorphous GaF₃"}, {"series": "On surfaces of GaF₃, a metal atom takes 1 acac in exchange for the surface's halide", "what_changes": "the face or the site", "here": "amorphous GaF₃"}, {"series": "On amorphous GaF₃, one Ga atom takes 1 of an anionic ligand in exchange for the surface's halide", "what_changes": "the ligand", "here": "acac"}, {"series": "On amorphous GaF₃, one Ga atom takes one acac after another", "what_changes": "their number", "here": 1}], "method": {"slab": "The slab is the lowest of 16 melts that were quenched within about 25 ps by the learned potential PET-MAD with D3(BJ). Both its sides were relaxed in r²SCAN+rVV10 before its lowest atoms were held. For this record DFT relaxed all but the 37 held atoms of the slab's 96 (Ga₂₄F₇₂), in a periodic cell of 11.80 by 11.80 Å at 90° (1.39 nm²) that is 30 Å high.", "dft": "Plane-wave PAW DFT in our DFT code, with a cutoff of 570 eV (around which the plane waves fade out), the Γ point alone, Gaussian smearing of 0.02 eV and a dipole correction. Each gas is one molecule in a box, at the same cutoff. Structures were converged on r²SCAN+rVV10's own forces, to 0.03 eV/Å unless a doubt says otherwise, by our optimiser, in which a learned potential only chooses the next point. Each energy is then a single point with a search for lower electronic states, magnetic ones included. The values in HSE06-D3(BJ), rev-vdW-DF2, RPBE and ωB97M-V are such single points on r²SCAN+rVV10's structures, and not those methods' own minima or saddles. RPBE has no dispersion term, so can put a state that dispersion binds, as it does a large adsorbed molecule, far too high.", "search": "Each changed surface was searched with the potential PET-MAD-S 1.6, learned from r²SCAN without spin, with D3(BJ) added, in 144 to 672 relaxations from random starts, short hot dynamics, ligands placed anew and hops of anions. Only forms in which every ligand is whole and bonded to the reacting atom, and no other metal atom has moved by over 1.6 Å, were counted. Those counts include a deeper search, from new starts and with more moves of anions, for the surface without its Ga atom and 3 F. The vacancy was also searched without the limit on moves. Molecules' shapes and spins were searched with the learned potential OrbMol-v2. DFT relaxed the lowest one or few of each, and its own lowest is given. A lower form may exist."}, "known_errors": ["This sort missed our check against the temperatures at which chlorosilanes and TiCl₄ begin to etch fluoride powders, which tests only an order. Over 17 cases, the energy of an atom's whole removal from one flat face in r²SCAN+rVV10 put 28 of 38 like pairs (74%) in the measured order, where the mark was 75% and chance gives 50%. Those cases rest on seven slabs, and no other ligand or sort of surface was tested.", "A search with twice the effort and another seed led DFT to a form of one of the changed surfaces over 0.1 eV lower in 11 of 46 repeated cases (by up to 1.33 eV). Those repeats were made without any deeper search. On halides, slabs with 1.5 to 2.1 times the atoms changed 12 cases' energies by 0.076 eV on average (2.1% of their mean size), and by at most 0.22. VASP, on the same structures and where it found the same total moments, changed 26 cases' energies by 0.035 eV on average (1.3% of their mean size), and by at most 0.18. A finer k-mesh changed 24 cases' energies by 0.007 eV on average (0.2% of their mean size), and by at most 0.08.", "With two or more ligands on the atom, one search alone can miss a far lower form. ", "Molecules and crystals passed our check of the changes between like cases, against measured or tabulated enthalpies, which include the vibrations that these energies lack. r²SCAN+rVV10's mean errors, with their shares of the enthalpies' mean size, were 0.17 eV (5%) for 19 sublimations of halides, 0.10 eV (9%) for 13 gaseous dimers and adducts, 0.31 eV (33%) for 9 gas reactions that each exchange two to four F for Cl (half of it from InF₃ alone) and 0.33 eV (35%) for 4 reactions that form gaseous acetylacetonates. In the first two groups its values mostly lie above the enthalpies. On r²SCAN+rVV10's structures the four shares were 4, 8, 50 and 52% in HSE06-D3(BJ); 11, 10, 39 and 46% in rev-vdW-DF2; 43, 42, 41 and 53% in RPBE; 4, 5, 35 and 24% in ωB97M-V.", "Energies are electronic ones, extrapolated to no smearing, with no zero-point, thermal or entropy terms and no spin–orbit coupling. They hold for this slab and coverage, and the slab's size wasn't varied for this case.", "These are differences between minima. No barrier was calculated, nor any decomposition of the ligands, and each gas is the one written molecule, though some would condense or form larger ones."], "doubts": ["An amorphous surface has many unlike sites, and this is one site of one small model."], "values": [{"quantity": "energy to take up the last ligand from its acid", "definition": "[the starting surface] + Hacac → [the surface with 1 acac on its Ga atom and 1 F fewer] + HF", "eV": {"r²SCAN+rVV10": -0.98, "HSE06-D3(BJ)": -0.95, "rev-vdW-DF2": -0.84, "RPBE": -0.29, "ωB97M-V": -1.04}, "agreement": "The 4 methods with dispersion agree on the sign, and span 0.20 eV, or 20% of r²SCAN+rVV10's value. RPBE, without dispersion, has the same sign as r²SCAN+rVV10."}, {"quantity": "energy for the atom to leave with its ligands", "definition": "[the surface with 1 acac on its Ga atom and 1 F fewer] → [the surface without its Ga atom and 3 F] + GaF₂(acac)", "eV": {"r²SCAN+rVV10": 2.99, "HSE06-D3(BJ)": 2.66, "rev-vdW-DF2": 2.39, "RPBE": 1.25, "ωB97M-V": 2.91}, "agreement": "The 4 methods with dispersion agree on the sign, and span 0.60 eV, or 20% of r²SCAN+rVV10's value. RPBE, without dispersion, has the same sign as r²SCAN+rVV10."}, {"quantity": "energy for the atom to leave as its plain halide", "definition": "[the starting surface] → [the surface without its Ga atom and 3 F] + GaF₃", "eV": {"r²SCAN+rVV10": 3.1, "HSE06-D3(BJ)": 2.78, "rev-vdW-DF2": 2.46, "RPBE": 1.69, "ωB97M-V": 2.98}, "agreement": "The 4 methods with dispersion agree on the sign, and span 0.64 eV, or 21% of r²SCAN+rVV10's value. RPBE, without dispersion, has the same sign as r²SCAN+rVV10."}, {"quantity": "energy of the whole removal from this site", "definition": "[the starting surface] + Hacac → [the surface without its Ga atom and 3 F] + GaF₂(acac) + HF", "eV": {"r²SCAN+rVV10": 2.01, "HSE06-D3(BJ)": 1.71, "rev-vdW-DF2": 1.54, "RPBE": 0.96, "ωB97M-V": 1.87}, "agreement": "The 4 methods with dispersion agree on the sign, and span 0.47 eV, or 23% of r²SCAN+rVV10's value. RPBE, without dispersion, has the same sign as r²SCAN+rVV10."}, {"quantity": "energy of the vacancy's healing", "definition": "[the surface without its Ga atom and 3 F] → [the surface without its Ga atom and 3 F, with its other metal atoms free to change sites]", "eV": {"HSE06-D3(BJ)": 0.04, "rev-vdW-DF2": -0.03, "RPBE": 0.35}}, {"quantity": "energy to take up the last ligand from another reagent", "definition": "[the starting surface] + Sn(acac)₂ → [the surface with 1 acac on its Ga atom and 1 F fewer] + SnF(acac)", "eV": {"r²SCAN+rVV10": -1.2, "HSE06-D3(BJ)": -1.18, "rev-vdW-DF2": -1.11, "RPBE": -0.86, "ωB97M-V": -1.19}, "agreement": "The 4 methods with dispersion agree on the sign, and span 0.09 eV, or 7% of r²SCAN+rVV10's value. RPBE, without dispersion, has the same sign as r²SCAN+rVV10."}, {"quantity": "energy of the whole removal from this site by that reagent", "definition": "[the starting surface] + Sn(acac)₂ → [the surface without its Ga atom and 3 F] + GaF₂(acac) + SnF(acac)", "eV": {"r²SCAN+rVV10": 1.78, "HSE06-D3(BJ)": 1.48, "rev-vdW-DF2": 1.28, "RPBE": 0.39, "ωB97M-V": 1.72}, "agreement": "The 4 methods with dispersion agree on the sign, and span 0.50 eV, or 28% of r²SCAN+rVV10's value. RPBE, without dispersion, has the same sign as r²SCAN+rVV10."}], "notes": ["The energies of leaving and removal are to the vacancy at the atom's own site. Adding the energy of healing gives them once its neighbours have moved."], "states": {"about": "All of these are r²SCAN+rVV10's, unless a key names another method. An atom's number is its place in the cell, and a bonded neighbour is any atom within about 1.3 times the sum of the covalent radii. A slab's gap and edges are those of the whole thin slab at its k-points, surface states and underside included, so they aren't the material's own. Where a molecule has no bound empty level, its LUMO is a state of its box. The dipole is the whole cell's, and is positive where its positive end is on top. Numbers differ from state to state. Positions are those of the reacting atom, its ligands and their bonded neighbours, or of the atoms around a vacancy, with the vacuum along +z.", "each": [{"state": "the starting surface", "formula": "Ga₂₄F₇₂", "bonded_neighbours_Å": {"Ga78": "F61 1.71, F7 1.83, F3 1.85, F26 1.97, F21 2.09"}, "bonds_that_tie_it_to_the_surface_Å": {"Ga78": [1.83, 1.85, 1.97, 2.09]}, "bader_charges_e": {"Ga78": 2.18}, "gap_eV": {"r²SCAN+rVV10": 4.3, "HSE06-D3(BJ)": 5.83}, "band_edges_from_the_vacuum_eV": {"r²SCAN+rVV10": {"highest_filled": -9.67, "lowest_empty": -5.37}, "HSE06-D3(BJ)": {"highest_filled": -10.86, "lowest_empty": -5.03}}, "dipole_e_Å": -0.21, "positions_Å": "F3 10.85 13.20 14.42; F7 8.50 12.63 12.60; F21 9.53 10.95 14.22; F26 8.63 14.87 13.99; F61 8.07 12.76 15.72; Ga78 9.02 12.97 14.32"}, {"state": "the surface with 1 acac on its Ga atom and 1 F fewer", "formula": "Ga₂₄C₅H₇O₂F₇₁", "other_starts_relaxed_by_dft_lie_higher_by_eV": [0.0, 0.01, 0.22], "bonded_neighbours_Å": {"Ga77": "O96 1.87, O102 1.88, F60 1.89, F3 1.92, F25 2.06, F20 2.11"}, "bonds_that_tie_it_to_the_surface_Å": {"Ga77": [1.89, 1.92, 2.06, 2.11]}, "ligands'_bonds_to_metal_atoms_Å": ["acac: O96–Ga77 1.87, O102–Ga77 1.88"], "rise_from_its_starting_place_Å": 0.18, "bader_charges_e": {"Ga77": 2.16, "O96": -1.21, "O102": -1.22, "sum over the ligands": -0.55}, "gap_eV": {"r²SCAN+rVV10": 2.87, "HSE06-D3(BJ)": 3.74}, "band_edges_from_the_vacuum_eV": {"r²SCAN+rVV10": {"highest_filled": -6.79, "lowest_empty": -3.91}, "HSE06-D3(BJ)": {"highest_filled": -7.29, "lowest_empty": -3.55}}, "dipole_e_Å": 0.92, "positions_Å": "F3 10.78 13.15 14.30; F20 9.50 10.87 14.29; F25 8.44 14.86 14.13; F60 8.55 12.68 12.65; Ga77 8.89 12.88 14.50; O96 9.27 13.25 16.30; C97 8.37 13.46 17.19; C98 8.89 14.03 18.47; C99 7.02 13.17 17.04; C100 6.47 12.58 15.90; C101 5.03 12.21 15.85; O102 7.14 12.30 14.84; H103 8.13 14.09 19.24; H104 9.28 15.04 18.26; H105 9.74 13.44 18.81; H106 6.36 13.38 17.87; H107 4.94 11.14 15.61; H108 4.56 12.76 15.03; H109 4.51 12.42 16.78"}, {"state": "Hacac", "formula": "C₅H₈O₂", "bonded_neighbours_Å": {"H1": "O8 1.03"}, "bader_charges_e": {"H1": 0.65, "O8": -1.2}}, {"state": "HF", "formula": "HF", "bonded_neighbours_Å": {"H1": "F2 0.92"}, "bader_charges_e": {"H1": 0.72, "F2": -0.72}}, {"state": "the surface without its Ga atom and 3 F", "formula": "Ga₂₃F₆₉", "other_starts_relaxed_by_dft_lie_higher_by_eV": [0.23, 0.3, 0.41, 0.44], "bonded_neighbours_Å": {"F7": "Ga89 1.86, Ga78 1.90", "Ga89": "F20 1.72, F7 1.86, F27 1.88, F69 1.89, F19 1.99", "F20": "Ga89 1.72", "Ga85": "F19 1.84, F14 1.89, F2 1.89, F27 1.91, F42 1.91, F36 1.92", "F58": "Ga88 1.86, Ga91 2.01", "Ga88": "F58 1.86, F56 1.89, F51 1.90, F52 1.90, F45 1.91, F43 1.96", "Ga92": "F10 1.86, F34 1.87, F14 1.88, F21 1.88, F68 1.89, F35 1.91", "Ga91": "F3 1.72, F35 1.82, F56 1.90, F9 1.92, F58 2.01"}, "gap_eV": {"r²SCAN+rVV10": 4.92, "HSE06-D3(BJ)": 6.46}, "dipole_e_Å": 0.08, "positions_Å": "F7 -3.28 12.75 12.70; F20 -2.81 10.22 14.37; F58 -3.28 16.38 13.69; Ga85 0.28 12.53 12.82; Ga88 -4.76 16.15 12.58; Ga89 -2.33 11.18 13.03; Ga91 -2.24 17.69 12.59; Ga92 -0.26 15.35 10.89"}, {"state": "GaF₂(acac)", "formula": "GaC₅H₇O₂F₂", "bonded_neighbours_Å": {"Ga1": "F3 1.74, F2 1.74, O10 1.88, O4 1.88"}, "bader_charges_e": {"Ga1": 2.07, "F2": -0.73, "F3": -0.73, "O4": -1.23, "O10": -1.23}, "homo_lumo_gap_eV": {"r²SCAN+rVV10": 3.88, "HSE06-D3(BJ)": 4.72}, "positions_Å": "Ga1 8.33 8.06 7.57; F2 7.03 6.92 7.30; F3 9.21 8.60 6.17; O4 9.52 7.37 8.85; C5 9.68 7.90 10.01; C6 10.66 7.19 10.88; C7 9.02 9.04 10.47; C8 8.08 9.79 9.74; C9 7.45 10.99 10.35; O10 7.70 9.53 8.55; H11 10.36 6.15 10.98; H12 10.75 7.65 11.86; H13 11.63 7.19 10.38; H14 9.25 9.38 11.47; H15 7.62 11.85 9.70; H16 7.82 11.20 11.35; H17 6.37 10.84 10.39"}, {"state": "GaF₃", "formula": "GaF₃", "bonded_neighbours_Å": {"Ga1": "F4 1.72, F2 1.72, F3 1.72"}, "bader_charges_e": {"Ga1": 2.07, "F4": -0.69}}, {"state": "the surface without its Ga atom and 3 F, with its other metal atoms free to change sites", "formula": "Ga₂₃F₆₉", "other_starts_relaxed_by_dft_lie_higher_by_eV": [0.0, 0.36, 0.37, 0.51], "bonded_neighbours_Å": {"F3": "Ga85 1.89, Ga89 1.92", "F7": "Ga89 1.87, Ga78 1.89", "Ga89": "F20 1.72, F7 1.87, F36 1.90, F3 1.92, F69 1.92", "F20": "Ga89 1.72", "F58": "Ga88 1.88, Ga91 1.97", "Ga88": "F58 1.88, F51 1.88, F56 1.90, F45 1.91, F52 1.92, F43 1.93", "Ga79": "F36 1.85, F32 1.90, F48 1.90, F33 1.91, F19 1.94, F27 2.00", "Ga92": "F34 1.86, F10 1.87, F21 1.87, F14 1.88, F68 1.88, F35 1.92"}, "gap_eV": {"r²SCAN+rVV10": 4.79, "HSE06-D3(BJ)": 6.33}, "dipole_e_Å": 0.28}, {"state": "Sn(acac)₂", "formula": "SnC₁₀H₁₄O₄", "bonded_neighbours_Å": {"Sn1": "O8 2.15, O22 2.15, O2 2.26, O16 2.26"}, "bader_charges_e": {"Sn1": 1.45, "O22": -1.25}}, {"state": "SnF(acac)", "formula": "SnC₅H₇O₂F", "bonded_neighbours_Å": {"Sn1": "F2 1.96, O9 2.13, O3 2.13"}, "bader_charges_e": {"Sn1": 1.44, "F2": -0.76, "O9": -1.25}}]}, "run_times": ["r²SCAN+rVV10 relaxation in our DFT code, with the learned potential PET-MAD choosing the steps, 15 runs (92 to 109 atoms): 38 to 853 s each on 16 vCPUs (AMD EPYC, Intel Xeon).", "r²SCAN+rVV10 single point in our DFT code, with a search for lower electronic states, 15 runs (92 to 109 atoms): 47 to 169 s each on 16 vCPUs (AMD EPYC, Intel Xeon).", "search for low forms with the learned potential PET-MAD and D3(BJ), 6 runs (92 to 109 atoms): 1,612 to 5,409 s each on 16 vCPUs (AMD EPYC).", "rev-vdW-DF2 single point in our DFT code, with a search for lower electronic states, 4 runs (92 to 109 atoms): 33 to 86 s each on 16 vCPUs (AMD EPYC, Intel Xeon).", "RPBE single point in our DFT code, with a search for lower electronic states, 4 runs (92 to 109 atoms): 41 to 85 s each on 16 vCPUs (Intel Xeon).", "HSE06-D3(BJ) single point in our DFT code, with a search for lower electronic states, 4 runs (92 to 109 atoms): 14 to 22 s each on one H100.", "ωB97M-V single point in our DFT code, with a search for lower electronic states, 4 runs (92 to 109 atoms): 26 to 37 s each on one H100.", "search for a molecule's low forms with the learned potential OrbMol-v2, 6 runs (2 to 29 atoms): 16 to 932 s each on 8 vCPUs (AMD EPYC).", "r²SCAN+rVV10 relaxation of a molecule in our DFT code, with the learned potential OrbMol-v2 choosing the steps, 6 runs (2 to 29 atoms): 12 to 823 s each on 16 vCPUs (AMD EPYC).", "r²SCAN+rVV10 single point of a molecule in our DFT code, with a search for lower electronic states, 4 runs (2 to 16 atoms): 29 to 53 s each on 8 vCPUs (AMD EPYC).", "rev-vdW-DF2 single point of a molecule in our DFT code, with a search for lower electronic states, 4 runs (2 to 16 atoms): 18 to 34 s each on 8 vCPUs (AMD EPYC).", "RPBE single point of a molecule in our DFT code, with a search for lower electronic states, 4 runs (2 to 16 atoms): 9 to 20 s each on 8 vCPUs (AMD EPYC).", "HSE06-D3(BJ) single point of a molecule in our DFT code, with a search for lower electronic states, 4 runs (15 to 29 atoms): 11 to 19 s each on one H200.", "ωB97M-V single point of a molecule in our DFT code, with a search for lower electronic states, 4 runs (15 to 29 atoms): 21 to 29 s each on one H200.", "HSE06-D3(BJ) single point of a molecule in our DFT code, with a search for lower electronic states, 2 runs (2 to 4 atoms): 19 to 23 s each on 8 vCPUs (AMD EPYC).", "ωB97M-V single point of a molecule in our DFT code, with a search for lower electronic states, 2 runs (2 to 4 atoms): 61 to 66 s each on 8 vCPUs (AMD EPYC).", "r²SCAN+rVV10 single point of a molecule in our DFT code, with a search for lower electronic states, 2 runs (17 to 29 atoms): 33 to 47 s each on 16 vCPUs (AMD EPYC).", "rev-vdW-DF2 single point of a molecule in our DFT code, with a search for lower electronic states, 2 runs (17 to 29 atoms): 31 to 32 s each on 16 vCPUs (AMD EPYC).", "RPBE single point of a molecule in our DFT code, with a search for lower electronic states, 2 runs (17 to 29 atoms): 17 s each on 16 vCPUs (AMD EPYC)."]}